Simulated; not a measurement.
{"formula": "RbCu2SnF8", "space_group": "P-1", "property": "Mössbauer parameters", "of": {"nucleus": "119Sn"}, "method": {"name": "r²SCAN", "program": "dft", "known_error": "In our tests its isomer shifts missed 27 measured ones by 0.12 mm/s on average, and its splittings were typically a quarter off, and too large for tin(II)."}, "notes": ["The parameters are for atoms at rest. Velocities are for the γ ray of 23.87 keV. They are calculated without the U, on the structure and in the magnetic order that r²SCAN+U gave. The splitting has the sign of eQVzz, for the excited level's tabulated quadrupole moment Q of −132 mb (Stone, IAEA, INDC(NDS)-0833, 2021).", "The hyperfine field rests on the calculated magnetic order, leaves out its orbital and dipolar parts, and isn't given as a value. At Sb in Pd₂MnSb it was 15% too large (Phys. Rev. C 13, OSTI 7362589).", "The isomer shift is against CaSnO₃ or SnO₂, from the density at the nucleus by a straight line that is fitted to the measured shifts of 27 sites. How well it ranks similar crystals hasn't been tested.", "Spin–orbit coupling is left out, which can move the gradients at and beside Sn. In our tests it moved some heavy elements' by next to nothing, and Bi's in Bi₂Se₃ by over half.", "The gradients are those of the magnetic state, whose order, uneven filling of the orbitals or slight distortion can give a site a gradient or an asymmetry that the structure's symmetry forbids.", "The remaining notes are on the crystal's structure and ground state.", "r²SCAN+U can choose the wrong magnetic order, or give one to a crystal that really has none."], "caution": "The crystal's structure or ground state is in some doubt; see the notes after the results.", "values": {"sites": {"Sn": {"isomer_shift_mm_per_s": -0.19, "quadrupole_splitting_mm_per_s": 0.25, "Vzz_1e21_V_per_m2": -2.79, "asymmetry": 0.64, "Vzz_axis": "at 27° to its shortest bond (to F)", "contact_hyperfine_field_T": null}}}, "structure": {"cell": {"a": 4.981, "b": 5.319, "c": 7.749, "alpha": 72.9, "beta": 75.35, "gamma": 76.74}, "sites": [["Rb", "1a", 0, 0, 0], ["Cu", "2i", 0.4386, 0.4704, 0.2116], ["Sn", "1b", 0, 0, 0.5], ["F", "2i", 0.1562, 0.7462, 0.708], ["F", "2i", 0.2441, 0.7949, 0.3252], ["F", "2i", 0.284, 0.2322, 0.4504], ["F", "2i", 0.4166, 0.2884, 0.0204]], "relaxed_in": "r²SCAN+U (U = 3 eV on Cu)", "starting_structure": "a calculated one from the Alexandria database"}, "ground_state": {"method": "r²SCAN+U", "program": "dft", "energy_above_hull_meV_per_atom": 103, "magnetic_order": "ferromagnetic", "kind_of_order_is_decided_in_this_method": false}, "notes_on_the_results": {"notes": ["At Sn the calculation gives a contact hyperfine field of −7.6 T, counted as positive along the crystal's net spin moment.", "By Löwdin's projections, Sn's valence shell holds 0.73 s and 1.20 p electrons, of which the p orbital along the axis of Vzz holds 0.41 electrons, and the two across it 0.40 each on average. These counts move charge from anions to cations, so they compare only between sites with like neighbours, and to about 0.03 electron. In our tests an imbalance of under 0.2 electron followed the gradient poorly. In a few test crystals an s electron was worth about +3.6 mm/s of shift, and a p electron −0.4.", "The remaining notes are on the crystal's structure and ground state.", "The lowest calculated mixture of competing phases rests on the fitted energy of Cu, with which that metal's compounds are usually off by 0.1 eV for each of its atoms, and seldom by over 0.3. Alloys and other metal-rich compounds of Cu are left out in r²SCAN+U, and one of them might lower the mixture.", "The magnetic order is undecided, since the lowest states are too close to rank with confidence.", "The electrons with a U may settle in several states, and this is the lowest that a search found in this cell.", "The ground state's Fermi level lies about 0.2 eV above a gap of about 1.9 eV, with 1 electron between them for every 12 atoms, and about 0.2 eV below a gap of about 0.8 eV, with 1 hole between them for every 12 atoms.", "The crystal comes out as a metal with its U, which suits insulators: a U favours moments, and an order of charges or orbitals that would open a gap can be missed."]}, "run_times": {"this_property": ["r²SCAN single point (12 atoms, 60 k-points, spin-polarised): 56 s on 4 vCPUs (Intel Xeon).", "r²SCAN single point, 2 runs (12 atoms, 528 k-points, spin-polarised): 2.4 to 3.0 min each on 16 vCPUs (Intel Xeon).", "r²SCAN single point with electric field gradients, 2 runs (12 atoms, spin-polarised): 1.8 min (528 k-points) and 2.2 min (1,092 k-points) on 16 vCPUs (Intel Xeon).", "Together these used 2.6 vCPU-hours."]}}